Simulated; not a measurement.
{"formula": "Pd3Pt", "space_group": "Pm-3m", "property": "magnetic ground state among collinear orders", "method": {"name": "r²SCAN", "program": "dft", "known_error": "On metals with no moment on V to Ni or in an f shell in our tests, it told rightly whether a magnet has a net moment or is an antiferromagnet in 4 of 7, gave moments to 7 of 18 that have no magnetic order, and made weak magnets' moments several times too large. Its competing phases and elements may have used any of our builds. Put on one zero, their energies agreed within 0.13 meV per atom in nine of ten, but about one magnetic run in fifty ended in another state."}, "notes": ["The moments are spins alone, and a site's is that within a sphere whose radius is about 0.4 of its atom's shortest bond.", "The values with spin–orbit coupling rest on a further run, with no atom moved and the spins started along c. All the others leave it out.", "The magnetic orders were compared without spin–orbit coupling, which is strong on Pt, and can change which is lowest."], "caution": "Some of these results are doubtful; see the notes after them.", "values": {"magnetic_order": "ferromagnetic", "kind_of_order_is_decided_in_this_method": true, "net_moment_μB_per_formula_unit": 1.49, "magnetisation_T": 0.29, "site_moments_μB": {"Pd": 0.38, "Pt": 0.42}, "spin_polarisation_at_fermi_level_percent": -42, "with_spin_orbit": {"sizes_of_spin_moments_μB": {"Pd": 0.25, "Pt": 0.27}, "net_spin_moment_μB_per_formula_unit": 0.98}, "without_it_on_the_same_k_points": {"sizes_of_spin_moments_μB": {"Pd": 0.37, "Pt": 0.42}, "net_spin_moment_μB_per_formula_unit": 1.46}, "list_of_orders": [{"order": "parallel spins", "energy_meV_per_magnetic_atom": 0}, {"order": "no moments", "energy_meV_per_magnetic_atom": 13.3}]}, "structure": {"cell": {"a": 3.916}, "sites": [["Pd", "3c", 0, 0.5, 0.5], ["Pt", "1a", 0, 0, 0]], "relaxed_in": "r²SCAN", "starting_structure": "a calculated one from the Alexandria database"}, "ground_state": {"method": "r²SCAN", "program": "dft", "energy_above_hull_meV_per_atom": 4}, "notes_on_the_results": {"notes": ["By their coarse meshes of k-points, the list's energies can be several meV off.", "The polarisation is averaged over about 0.1 eV, and is negative since it favours the minority spin.", "DFT often gives a metal weak moments that the real one lacks, so this one's may not be real.", "This is the lowest state found from nine collinear starts. The list's distances and energies, per Pd or Pt atom, are from rougher runs with fewer k-points, on the structure relaxed from parallel spins. With the two compared states relaxed and with the full k-points, the best other state lies 6.0 meV per Pd or Pt atom higher."]}}